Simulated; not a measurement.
{"formula": "C12H11N3O7", "space_group": "P-1", "property": "spin–orbit splittings at the band edges", "method": {"name": "r²SCAN with spin–orbit coupling", "program": "dft", "known_error": "In our tests on 11 semiconductors with no atom heavier than tellurium, r²SCAN's split-off energies were typically 5% under the measured ones (in Carrier and Wei, arXiv:cond-mat/0403409), while its gaps are usually too narrow, and its spin splittings have had only one test against measurement (Sakano et al., arXiv:1205.3005)."}, "notes": ["The bands, and so the gap, were made self-consistent with spin–orbit coupling, with no atom moved.", "The crystal has an inversion, which with time reversal keeps every level twofold, so no band's spins are split.", "Coordinates of k are in the reciprocal axes of the conventional cell.", "The remaining notes are on the crystal's structure and ground state.", "In a crystal of molecules, the gap in r²SCAN+rVV10 was typically 35 to 45% narrower than by G₀W₀ in our tests."], "structure": {"cell": {"a": 6.632, "b": 7.438, "c": 14.139, "alpha": 88.52, "beta": 92.47, "gamma": 64.52}, "sites": [["C", "2i", 0.0348, 0.2505, 0.4985], ["C", "2i", 0.0998, 0.1554, 0.1165], ["C", "2i", 0.1355, 0.9991, 0.1844], ["C", "2i", 0.1738, 0.1192, 0.0259], ["C", "2i", 0.1939, 0.2523, 0.4396], ["C", "2i", 0.2463, 0.2648, 0.6335], ["C", "2i", 0.255, 0.802, 0.1557], ["C", "2i", 0.2939, 0.9238, 0.0024], ["C", "2i", 0.3352, 0.7643, 0.0669], ["C", "2i", 0.3855, 0.2618, 0.4794], ["C", "2i", 0.4107, 0.2661, 0.5781], ["C", "2i", 0.482, 0.7224, 0.6726], ["H", "2i", 0.069, 0.9045, 0.305], ["H", "2i", 0.1199, 0.7534, 0.526], ["H", "2i", 0.1409, 0.242, 0.9755], ["H", "2i", 0.1635, 0.248, 0.3642], ["H", "2i", 0.2491, 0.2732, 0.7097], ["H", "2i", 0.2795, 0.6797, 0.205], ["H", "2i", 0.3376, 0.7086, 0.6989], ["H", "2i", 0.4273, 0.6127, 0.047], ["H", "2i", 0.3632, 0.4069, 0.3047], ["H", "2i", 0.4858, 0.8584, 0.6976], ["H", "2i", 0.4414, 0.7264, 0.3903], ["O", "2i", -0.0153, 0.4109, 0.2197], ["O", "2i", 0.0532, 0.0374, 0.2677], ["O", "2i", 0.1406, 0.5216, 0.9273], ["O", "2i", 0.1048, 0.7289, 0.3531], ["O", "2i", 0.3325, 0.029, 0.8527], ["O", "2i", 0.4506, 0.7334, 0.5707], ["O", "2i", 0.4764, 0.7108, 0.887], ["N", "2i", 0.0274, 0.6379, 0.8619], ["N", "2i", 0.0605, 0.2586, 0.5932], ["N", "2i", 0.3724, 0.8858, 0.908]], "relaxed_in": "r²SCAN+rVV10", "starting_structure": "a measured one from the Crystallography Open Database"}, "values": {"r²SCAN_gap_without_the_coupling_eV": 2.15, "r²SCAN_gap_with_the_coupling_eV": 2.15, "valence_top_at": "zone-boundary point k = (0.5, 0.5, −0.5)", "conduction_bottom_at": "zone-boundary point k = (0.5, 0, −0.5)", "valence_spin_splitting_meV": 0, "valence_spin_splitting_coefficient_α_eV_Å": 0, "conduction_spin_splitting_meV": 0, "conduction_spin_splitting_coefficient_α_eV_Å": 0}, "ground_state": {"method": "r²SCAN+rVV10", "program": "dft", "energy_above_hull_meV_per_atom": 479, "magnetic_order": "none"}, "notes_on_the_results": {"notes": ["Without the coupling, neither edge is a threefold level that lies clear of the other bands, so no split-off energy is given.", "The remaining notes are on the crystal's structure and ground state.", "Its volume ends 6% smaller than in the measured structure from which it began. The calculation leaves out thermal and zero-point expansion."]}, "run_times": {"this_property": ["r²SCAN single point, 2 runs (66 atoms): 8 s (18 k-points) and 37 s (80 k-points) on 16 vCPUs (Intel Xeon).", "r²SCAN single point with band energies, 2 runs (66 atoms, 18 k-points): 36 s (bands at 59 k-points) and 46 s (bands at 79 k-points) on 16 vCPUs (Intel Xeon).", "r²SCAN+SOC single point with band energies (66 atoms, 18 k-points, with a search for the band edges over many further k-points): 36 s on 16 vCPUs (Intel Xeon).", "Together these used 43 vCPU-minutes."]}}